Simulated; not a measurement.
{"material": "amorphous Hf₀.₇B₀.₃O₁.₈₅ on GaP", "family": "amorphous insulators on silicon, germanium and other cubic channels", "design": {"channel": "GaP", "host": "Hf", "guest": "B", "share": 0.3, "nitrogen": 0}, "what": "one periodic stack of amorphous Hf₀.₇B₀.₃O₁.₈₅ and GaP(001), with two interfaces", "formula": "Ga48Hf28B12O86P40", "method": "A stack is periodic, with two abrupt interfaces on GaP(001), and has no native oxide, interlayer, hydrogen or fixed charge. Both of the channel's faces end in Ga. The insulator has just enough extra anions to take the electrons of the faces' cut bonds. The insulator was melted and quenched between the faces by the learned potential PET-MAD, with every mass set to 25 u, under restraints that keep the channel whole, its back bonds free of anions, the anions apart and the film unpolarised. Then r²SCAN relaxed it for up to about eight steps at one k-point, with the channel's inner planes held, and lined up the two sides by the potentials at their atoms. The insulator's edges are medians over 6 cells of the glass alone, which PET-MAD quenched and r²SCAN relaxed. They are from PBE0 with 1/ε∞ of exact exchange, in one snapshot of PET-MAD's zero-point and 300 K vibrations. The channel's edges are HSE06's at r²SCAN's lattice, with the valence edge raised as spin–orbit coupling raises r²SCAN's. The code is our DFT code, but for the channel's lattice and spin–orbit shift and the glass's ε∞, which are VASP's.", "check_against_measurements": {"summary": "This method failed its check, against internal photoemission from one group on 12 channels and photoemission from seven groups on silicon. Between channels, a change in the insulator's conduction edge over the channel's valence edge was 0.68 eV off (root mean square), where 0.5 was allowed and predicting no change gives 0.70. A change of insulator was 0.69 eV off for electrons, against 0.64, and 0.87 for holes, against 0.92. Without silica, both were about twice as far off as predicting no change. Against internal photoemission, the conduction edges of insulators other than silica lay 0.5 eV too low on silicon, on average, and 0.5 eV too high on germanium. Barriers for holes were 0.7 eV too high on average, and Al₂O₃'s and HfO₂'s on silicon 0.9 to 2.3 eV too high. Nine of the alloy channels weren't compared, SiGe among them. The channel's gap, which the barrier for electrons subtracts, is unchecked, as are the density, the permittivity and the bonds.", "properties": {}}, "caveats": ["The potential feels no long-range field, and it sets where the ions near the interface end up, and so the interface's dipole. Melting eight pairs again in r²SCAN moved their mean barriers by up to 0.7 eV, and the standard errors leave that out.", "A stack has a gap if r²SCAN gives it over 0.3 eV at its one k-point. The others are averaged in, and the mean is unsound if they are the majority.", "By our own rule, a cell is partly crystallised if its cations' strongest Bragg peak is over half a perfect crystal's. Glassy ones have 0.15 to 0.4 of it, and some lie between.", "The hybrid's gaps of these glasses can miss those of real films by about 2 eV either way. Silica's is 9.9 eV against a measured 8.9 (Afanas'ev and Stesmans, 2000)."], "this_stack": {"electron_barrier_ev": 1.926, "hole_barrier_ev": 2.648, "r2scan_gap_at_one_k_point_ev": 2.169}, "mean_of_all_stacks": {"electron_barrier_ev": 1.856, "hole_barrier_ev": 2.72, "percent_with_a_gap": 100.0}, "partly_crystallised": false, "strongest_bragg_peak_of_the_cations": 0.257, "mean_atom_of_the_channel_faces": {"bonds_to_insulator_anions": 1.938, "bonds_to_insulator_cations": 0.0, "bonds_along_the_face": 0.0, "share_with_under_four_bonds": 0.062}, "largest_force_left_ev_angstrom": 0.095, "quench_ps": 13.8, "structure_from_learned_potential": {"lattice_angstrom": [[10.9, 0.0, 0.0], [0.0, 10.9, 0.0], [0.0, 0.0, 29.413]], "sites_fractional": [["Ga", 0.0496, 0.0243, 0.4736], ["Ga", 0.2562, 0.2567, 0.4632], ["Ga", 0.9748, 0.4744, 0.4649], ["Ga", 0.2675, 0.7613, 0.4613], ["Ga", 0.4852, 0.9679, 0.4474], ["Ga", 0.7785, 0.2553, 0.4655], ["Ga", 0.5068, 0.5118, 0.4622], ["Ga", 0.7704, 0.7168, 0.4649], ["P", 0.1225, 0.3717, 0.4183], ["P", 0.3768, 0.126, 0.4159], ["P", 0.1301, 0.8805, 0.419], ["P", 0.3738, 0.6226, 0.4155], ["P", 0.6265, 0.3665, 0.4206], ["P", 0.8946, 0.1204, 0.4219], ["P", 0.6489, 0.8657, 0.4193], ["P", 0.8834, 0.6135, 0.4121], ["Ga", 0.0017, 0.2488, 0.3711], ["Ga", 0.2494, 1.0, 0.3696], ["Ga", 0.0032, 0.7522, 0.371], ["Ga", 0.2458, 0.4981, 0.3712], ["Ga", 0.5046, 0.2521, 0.3709], ["Ga", 0.7597, 0.0039, 0.3727], ["Ga", 0.5039, 0.7487, 0.371], ["Ga", 0.7441, 0.4944, 0.3711], ["P", 0.125, 0.125, 0.3243], ["P", 0.375, 0.375, 0.3243], ["P", 0.125, 0.625, 0.3243], ["P", 0.375, 0.875, 0.3243], ["P", 0.625, 0.125, 0.3243], ["P", 0.875, 0.375, 0.3243], ["P", 0.625, 0.625, 0.3243], ["P", 0.875, 0.875, 0.3243], ["Ga", 0.0, 0.0, 0.2779], ["Ga", 0.25, 0.25, 0.2779], ["Ga", 0.0, 0.5, 0.2779], ["Ga", 0.25, 0.75, 0.2779], ["Ga", 0.5, 0.0, 0.2779], ["Ga", 0.75, 0.25, 0.2779], ["Ga", 0.5, 0.5, 0.2779], ["Ga", 0.75, 0.75, 0.2779], ["P", 0.125, 0.375, 0.2316], ["P", 0.375, 0.125, 0.2316], ["P", 0.125, 0.875, 0.2316], ["P", 0.375, 0.625, 0.2316], ["P", 0.625, 0.375, 0.2316], ["P", 0.875, 0.125, 0.2316], ["P", 0.625, 0.875, 0.2316], ["P", 0.875, 0.625, 0.2316], ["Ga", 0.0, 0.25, 0.1853], ["Ga", 0.25, 0.0, 0.1853], ["Ga", 0.0, 0.75, 0.1853], ["Ga", 0.25, 0.5, 0.1853], ["Ga", 0.5, 0.25, 0.1853], ["Ga", 0.75, 0.0, 0.1853], ["Ga", 0.5, 0.75, 0.1853], ["Ga", 0.75, 0.5, 0.1853], ["P", 0.125, 0.125, 0.139], ["P", 0.375, 0.375, 0.139], ["P", 0.125, 0.625, 0.139], ["P", 0.375, 0.875, 0.139], ["P", 0.625, 0.125, 0.139], ["P", 0.875, 0.375, 0.139], ["P", 0.625, 0.625, 0.139], ["P", 0.875, 0.875, 0.139], ["Ga", 0.9945, 0.0042, 0.092], ["Ga", 0.2453, 0.2509, 0.0939], ["Ga", 0.997, 0.4984, 0.0899], ["Ga", 0.2501, 0.7517, 0.0915], ["Ga", 0.4945, 0.0012, 0.0916], ["Ga", 0.7469, 0.259, 0.093], ["Ga", 0.4946, 0.5089, 0.0943], ["Ga", 0.7503, 0.7524, 0.0909], ["P", 0.1251, 0.3677, 0.0437], ["P", 0.3558, 0.1191, 0.0472], ["P", 0.1157, 0.871, 0.0482], ["P", 0.3833, 0.6352, 0.0421], ["P", 0.6184, 0.3889, 0.0502], ["P", 0.8742, 0.1399, 0.0459], ["P", 0.6309, 0.8899, 0.0438], ["P", 0.8653, 0.6196, 0.043], ["Ga", 0.0153, 0.2291, 0.9927], ["Ga", 0.2154, 0.0039, 0.9991], ["Ga", 0.9868, 0.7537, 0.0004], ["Ga", 0.2796, 0.4736, 0.0058], ["Ga", 0.488, 0.2545, 0.013], ["Ga", 0.7274, 0.0472, 0.999], ["Ga", 0.5333, 0.7506, 0.9968], ["Ga", 0.7194, 0.5197, 0.995], ["O", 0.8369, 0.7144, 0.523], ["O", 0.2322, 0.7508, 0.7344], ["O", 0.0518, 0.8638, 0.896], ["O", 0.5974, 0.4833, 0.8282], ["O", 0.9544, 0.4187, 0.8466], ["Hf", 0.7535, 0.3144, 0.5631], ["O", 0.3492, 0.7401, 0.6088], ["Hf", 0.3699, 0.8347, 0.5538], ["O", 0.5401, 0.4813, 0.6965], ["O", 0.0192, 0.1864, 0.6677], ["O", 0.3921, 0.36, 0.9775], ["O", 0.7298, 0.3976, 0.9536], ["B", 0.3966, 0.7566, 0.8567], ["Hf", 0.027, 0.7248, 0.5358], ["O", 0.7323, 0.3892, 0.6714], ["O", 0.9935, 0.8259, 0.6012], ["O", 0.3343, 0.0626, 0.732], ["Hf", 0.8058, 0.1887, 0.6647], ["O", 0.537, 0.9777, 0.6691], ["O", 0.751, 0.1773, 0.5207], ["O", 0.3458, 0.4325, 0.6491], ["O", 0.9902, 0.1026, 0.8673], ["Hf", 0.0306, 0.0439, 0.8013], ["O", 0.5091, 0.276, 0.893], ["O", 0.7891, 0.0927, 0.9405], ["O", 0.0238, 0.6995, 0.8071], ["O", 0.1737, 0.9352, 0.8194], ["O", 0.3202, 0.7221, 0.8214], ["O", 0.0818, 0.0778, 0.9682], ["O", 0.4367, 0.3692, 0.7793], ["Hf", 0.4888, 0.1245, 0.6242], ["Hf", 0.8626, 0.5193, 0.6489], ["Hf", 0.0401, 0.3503, 0.7376], ["O", 0.8745, 0.9492, 0.8067], ["B", 0.7573, 0.2514, 0.7475], ["O", 0.6599, 0.2043, 0.6143], ["O", 0.4597, 0.5732, 0.5191], ["B", 0.1471, 0.5927, 0.9369], ["O", 0.7845, 0.5128, 0.587], ["O", 0.2839, 0.0934, 0.6373], ["Hf", 0.1714, 0.477, 0.6283], ["O", 0.0557, 0.2248, 0.7902], ["B", 0.0201, 0.2269, 0.6193], ["O", 0.2343, 0.5009, 0.9457], ["Hf", 0.5653, 0.294, 0.8242], ["O", 0.7336, 0.2934, 0.8623], ["B", 0.9829, 0.7184, 0.6256], ["O", 0.3642, 0.3547, 0.4937], ["O", 0.5963, 0.1583, 0.98], ["Hf", 0.43, 0.624, 0.6488], ["Hf", 0.1382, 0.761, 0.8535], ["O", 0.6986, 0.1568, 0.7243], ["Hf", 0.1893, 0.1209, 0.6933], ["O", 0.1281, 0.2981, 0.6081], ["Hf", 0.5244, 0.0499, 0.7396], ["O", 0.891, 0.8701, 0.9727], ["O", 0.5129, 0.9754, 0.5762], ["Hf", 0.6677, 0.741, 0.8956], ["O", 0.6555, 0.5997, 0.4794], ["O", 0.3919, 0.2308, 0.5778], ["O", 0.7179, 0.7977, 0.8175], ["O", 0.3653, 0.4939, 0.8612], ["B", 0.6122, 0.8982, 0.5666], ["O", 0.4572, 0.903, 0.7708], ["O", 0.0302, 0.1173, 0.5882], ["O", 0.6078, 0.4015, 0.5415], ["Hf", 0.6844, 0.2483, 0.9255], ["Hf", 0.4102, 0.421, 0.5555], ["O", 0.3999, 0.8633, 0.4826], ["B", 0.6629, 0.4795, 0.6916], ["O", 0.8399, 0.0278, 0.642], ["O", 0.1299, 0.6175, 0.8926], ["O", 0.5243, 0.5479, 0.6008], ["O", 0.5113, 0.7121, 0.8593], ["O", 0.6464, 0.655, 0.9635], ["Hf", 0.9455, 0.984, 0.9241], ["O", 0.2655, 0.9775, 0.5598], ["O", 0.0955, 0.6471, 0.9732], ["Hf", 0.2795, 0.9022, 0.7644], ["O", 0.3208, 0.5478, 0.7412], ["Hf", 0.3472, 0.3732, 0.9075], ["O", 0.9109, 0.6972, 0.6611], ["O", 0.017, 0.4449, 0.6735], ["O", 0.5484, 0.7536, 0.6694], ["O", 0.2133, 0.7566, 0.5212], ["O", 0.7355, 0.5825, 0.6999], ["Hf", 0.0356, 0.2801, 0.876], ["B", 0.5849, 0.8653, 0.6834], ["Hf", 0.219, 0.143, 0.571], ["O", 0.3357, 0.8264, 0.8891], ["O", 0.8415, 0.5929, 0.7849], ["O", 0.1092, 0.0032, 0.7376], ["O", 0.4741, 0.2108, 0.6874], ["B", 0.9714, 0.6023, 0.786], ["O", 0.7132, 0.329, 0.7784], ["B", 0.2541, 0.637, 0.7183], ["O", 0.8982, 0.2887, 0.6121], ["Hf", 0.7045, 0.7178, 0.7537], ["O", 0.5504, 0.6565, 0.7649], ["O", 0.2137, 0.2774, 0.8846], ["Hf", 0.6441, 0.5986, 0.5486], ["Hf", 0.3964, 0.364, 0.7111], ["O", 0.3183, 0.9264, 0.96], ["O", 0.2296, 0.6169, 0.6728], ["O", 0.25, 0.4939, 0.57], ["Hf", 0.899, 0.9771, 0.5813], ["O", 0.5468, 0.132, 0.798], ["O", 0.0377, 0.5132, 0.7644], ["Hf", 0.4364, 0.5541, 0.8026], ["O", 0.5739, 0.7802, 0.5555], ["O", 0.6647, 0.8781, 0.72], ["B", 0.7989, 0.8831, 0.834], ["O", 0.0543, 0.5832, 0.4995], ["O", 0.2122, 0.2977, 0.7152], ["B", 0.3868, 0.8657, 0.9308], ["O", 0.9919, 0.924, 0.5198], ["O", 0.865, 0.3785, 0.4978], ["O", 0.16, 0.1478, 0.5001], ["O", 0.7919, 0.8894, 0.8819], ["O", 0.8734, 0.269, 0.7287], ["O", 0.0339, 0.6185, 0.6012], ["O", 0.9763, 0.2952, 0.9383], ["Hf", 0.7844, 0.4713, 0.8377], ["O", 0.7688, 0.604, 0.883], ["O", 0.5067, 0.8291, 0.9394], ["O", 0.7297, 0.9328, 0.566]]}, "structure_after_r2scan": {"lattice_angstrom": [[10.9, 0.0, 0.0], [0.0, 10.9, 0.0], [0.0, 0.0, 29.413]], "sites_fractional": [["Ga", 0.043, 0.0217, 0.4721], ["Ga", 0.2431, 0.2482, 0.4612], ["Ga", 0.9741, 0.4776, 0.465], ["Ga", 0.2666, 0.7619, 0.4617], ["Ga", 0.4844, 0.9694, 0.4485], ["Ga", 0.7804, 0.2578, 0.4664], ["Ga", 0.5155, 0.5241, 0.4595], ["Ga", 0.7708, 0.7223, 0.4656], ["P", 0.1192, 0.3732, 0.4174], ["P", 0.3751, 0.1253, 0.4157], ["P", 0.1291, 0.8796, 0.4188], ["P", 0.3728, 0.6255, 0.4147], ["P", 0.6263, 0.367, 0.4213], ["P", 0.8919, 0.1213, 0.4215], ["P", 0.6479, 0.868, 0.4193], ["P", 0.8813, 0.6154, 0.4123], ["Ga", 0.0005, 0.2487, 0.3706], ["Ga", 0.249, 0.9989, 0.3694], ["Ga", 0.0029, 0.7514, 0.3709], ["Ga", 0.2456, 0.4975, 0.3708], ["Ga", 0.5039, 0.2521, 0.371], ["Ga", 0.7588, 0.0044, 0.3722], ["Ga", 0.5041, 0.751, 0.3707], ["Ga", 0.7446, 0.4947, 0.371], ["P", 0.125, 0.125, 0.3243], ["P", 0.375, 0.375, 0.3243], ["P", 0.125, 0.625, 0.3243], ["P", 0.375, 0.875, 0.3243], ["P", 0.625, 0.125, 0.3243], ["P", 0.875, 0.375, 0.3243], ["P", 0.625, 0.625, 0.3243], ["P", 0.875, 0.875, 0.3243], ["Ga", 0.0, 0.0, 0.2779], ["Ga", 0.25, 0.25, 0.2779], ["Ga", 0.0, 0.5, 0.2779], ["Ga", 0.25, 0.75, 0.2779], ["Ga", 0.5, 0.0, 0.2779], ["Ga", 0.75, 0.25, 0.2779], ["Ga", 0.5, 0.5, 0.2779], ["Ga", 0.75, 0.75, 0.2779], ["P", 0.125, 0.375, 0.2316], ["P", 0.375, 0.125, 0.2316], ["P", 0.125, 0.875, 0.2316], ["P", 0.375, 0.625, 0.2316], ["P", 0.625, 0.375, 0.2316], ["P", 0.875, 0.125, 0.2316], ["P", 0.625, 0.875, 0.2316], ["P", 0.875, 0.625, 0.2316], ["Ga", 0.0, 0.25, 0.1853], ["Ga", 0.25, 0.0, 0.1853], ["Ga", 0.0, 0.75, 0.1853], ["Ga", 0.25, 0.5, 0.1853], ["Ga", 0.5, 0.25, 0.1853], ["Ga", 0.75, 0.0, 0.1853], ["Ga", 0.5, 0.75, 0.1853], ["Ga", 0.75, 0.5, 0.1853], ["P", 0.125, 0.125, 0.139], ["P", 0.375, 0.375, 0.139], ["P", 0.125, 0.625, 0.139], ["P", 0.375, 0.875, 0.139], ["P", 0.625, 0.125, 0.139], ["P", 0.875, 0.375, 0.139], ["P", 0.625, 0.625, 0.139], ["P", 0.875, 0.875, 0.139], ["Ga", 0.9947, 0.0036, 0.0921], ["Ga", 0.2454, 0.2505, 0.0939], ["Ga", 0.9975, 0.4984, 0.09], ["Ga", 0.2502, 0.751, 0.0917], ["Ga", 0.4947, 0.0004, 0.0918], ["Ga", 0.7478, 0.2577, 0.0931], ["Ga", 0.4952, 0.5079, 0.0944], ["Ga", 0.7507, 0.7514, 0.0909], ["P", 0.124, 0.3665, 0.0435], ["P", 0.3547, 0.1168, 0.0475], ["P", 0.1147, 0.869, 0.0485], ["P", 0.383, 0.6336, 0.0424], ["P", 0.6184, 0.3863, 0.0503], ["P", 0.8738, 0.1381, 0.0455], ["P", 0.6307, 0.8887, 0.0439], ["P", 0.8647, 0.6176, 0.043], ["Ga", 0.0142, 0.2281, 0.9922], ["Ga", 0.2145, 0.0016, 0.9996], ["Ga", 0.9858, 0.7521, 0.0006], ["Ga", 0.2798, 0.4719, 0.0063], ["Ga", 0.4869, 0.252, 0.0132], ["Ga", 0.7254, 0.0457, 0.9987], ["Ga", 0.5324, 0.7479, 0.9977], ["Ga", 0.7183, 0.5165, 0.9951], ["O", 0.8427, 0.7202, 0.5221], ["O", 0.2341, 0.7537, 0.7342], ["O", 0.0488, 0.8603, 0.8975], ["O", 0.5978, 0.4859, 0.8254], ["O", 0.9531, 0.4208, 0.8473], ["Hf", 0.7435, 0.3122, 0.5649], ["O", 0.3409, 0.7472, 0.6098], ["Hf", 0.3659, 0.8389, 0.5542], ["O", 0.5341, 0.4781, 0.6965], ["O", 0.0145, 0.1835, 0.666], ["O", 0.3911, 0.3578, 0.978], ["O", 0.7278, 0.3943, 0.9537], ["B", 0.3926, 0.7537, 0.8578], ["Hf", 0.0267, 0.725, 0.536], ["O", 0.728, 0.3871, 0.6724], ["O", 0.9857, 0.8267, 0.6015], ["O", 0.3301, 0.0536, 0.729], ["Hf", 0.8041, 0.1858, 0.6646], ["O", 0.5302, 0.976, 0.6691], ["O", 0.7516, 0.1789, 0.5214], ["O", 0.3343, 0.4336, 0.6518], ["O", 0.9894, 0.0996, 0.8685], ["Hf", 0.0243, 0.0423, 0.8025], ["O", 0.5065, 0.274, 0.8932], ["O", 0.7883, 0.0916, 0.9403], ["O", 0.0215, 0.6977, 0.8074], ["O", 0.1672, 0.9339, 0.8202], ["O", 0.3158, 0.7198, 0.8226], ["O", 0.0806, 0.0753, 0.9689], ["O", 0.4312, 0.3724, 0.7796], ["Hf", 0.4807, 0.1239, 0.6252], ["Hf", 0.8562, 0.5183, 0.6495], ["Hf", 0.0356, 0.3478, 0.7391], ["O", 0.8691, 0.9473, 0.8077], ["B", 0.7537, 0.2462, 0.7476], ["O", 0.6538, 0.2036, 0.6152], ["O", 0.4543, 0.5666, 0.5162], ["B", 0.1472, 0.5915, 0.9375], ["O", 0.7738, 0.5128, 0.5879], ["O", 0.276, 0.0943, 0.6362], ["Hf", 0.1633, 0.4772, 0.6289], ["O", 0.0488, 0.2258, 0.7933], ["B", 0.0148, 0.2261, 0.6176], ["O", 0.2361, 0.5013, 0.9461], ["Hf", 0.5607, 0.2969, 0.8243], ["O", 0.7295, 0.2961, 0.8625], ["B", 0.973, 0.7188, 0.6253], ["O", 0.3349, 0.3379, 0.4994], ["O", 0.5944, 0.1557, 0.9799], ["Hf", 0.418, 0.6267, 0.6486], ["Hf", 0.1342, 0.7591, 0.8545], ["O", 0.6949, 0.1522, 0.724], ["Hf", 0.1828, 0.1173, 0.6926], ["O", 0.121, 0.3005, 0.607], ["Hf", 0.5203, 0.048, 0.7399], ["O", 0.8886, 0.8686, 0.9736], ["O", 0.5101, 0.9767, 0.5765], ["Hf", 0.6633, 0.7401, 0.8965], ["O", 0.6555, 0.6069, 0.4812], ["O", 0.3874, 0.2333, 0.5803], ["O", 0.7133, 0.7952, 0.8185], ["O", 0.3703, 0.4906, 0.8618], ["B", 0.6078, 0.8982, 0.5667], ["O", 0.4523, 0.9074, 0.775], ["O", 0.0254, 0.1185, 0.5866], ["O", 0.5989, 0.3993, 0.5421], ["Hf", 0.6816, 0.246, 0.9255], ["Hf", 0.4001, 0.4182, 0.5538], ["O", 0.4006, 0.8622, 0.4829], ["B", 0.6565, 0.4774, 0.6922], ["O", 0.834, 0.0264, 0.6405], ["O", 0.1282, 0.6151, 0.8931], ["O", 0.5105, 0.5501, 0.6005], ["O", 0.5073, 0.7088, 0.8598], ["O", 0.6445, 0.6523, 0.9644], ["Hf", 0.9451, 0.9833, 0.9254], ["O", 0.2665, 0.9854, 0.5581], ["O", 0.0962, 0.6458, 0.9739], ["Hf", 0.2761, 0.9039, 0.7656], ["O", 0.3147, 0.5485, 0.7409], ["Hf", 0.3458, 0.3715, 0.9081], ["O", 0.901, 0.6977, 0.6609], ["O", 0.009, 0.4431, 0.675], ["O", 0.5406, 0.7522, 0.6691], ["O", 0.2125, 0.7604, 0.5216], ["O", 0.7288, 0.5807, 0.7006], ["Hf", 0.0351, 0.2789, 0.8745], ["B", 0.577, 0.8635, 0.6835], ["Hf", 0.2144, 0.1491, 0.5687], ["O", 0.3328, 0.8241, 0.8903], ["O", 0.839, 0.5914, 0.7853], ["O", 0.1017, 0.0066, 0.7389], ["O", 0.4676, 0.2098, 0.6884], ["B", 0.9686, 0.6002, 0.7866], ["O", 0.7103, 0.3228, 0.7787], ["B", 0.2486, 0.6383, 0.7183], ["O", 0.8923, 0.2886, 0.6117], ["Hf", 0.6996, 0.7164, 0.7542], ["O", 0.5436, 0.6607, 0.7641], ["O", 0.2129, 0.2772, 0.8838], ["Hf", 0.6332, 0.5961, 0.5503], ["Hf", 0.3899, 0.3632, 0.7119], ["O", 0.3204, 0.9257, 0.9613], ["O", 0.2176, 0.6194, 0.6733], ["O", 0.2478, 0.502, 0.5724], ["Hf", 0.8944, 0.9773, 0.5794], ["O", 0.5359, 0.1381, 0.7966], ["O", 0.0358, 0.511, 0.7652], ["Hf", 0.4333, 0.5557, 0.8026], ["O", 0.5685, 0.7793, 0.5567], ["O", 0.6558, 0.8764, 0.7206], ["B", 0.7945, 0.8801, 0.8353], ["O", 0.0578, 0.587, 0.498], ["O", 0.206, 0.291, 0.7171], ["B", 0.3854, 0.8629, 0.9316], ["O", 0.9896, 0.9245, 0.5194], ["O", 0.8638, 0.3822, 0.4973], ["O", 0.1484, 0.1436, 0.4986], ["O", 0.7894, 0.8864, 0.8829], ["O", 0.8711, 0.2628, 0.7294], ["O", 0.0248, 0.618, 0.6015], ["O", 0.9782, 0.2935, 0.9374], ["Hf", 0.7826, 0.4714, 0.8391], ["O", 0.7634, 0.6026, 0.8844], ["O", 0.5056, 0.8257, 0.9398], ["O", 0.7252, 0.932, 0.564]]}, "definitions": "The barrier for holes is the channel's valence edge less the insulator's, and that for electrons is the insulator's conduction edge less the channel's. By our own rule, the glass's valence edge passes over one filled level for every 20 anions, which in oxides usually puts it 0.2 to 0.7 eV under the highest, and with nitrogen can put it further. Its conduction edge passes over up to as many empty levels that are spread over fewer than ten atoms.", "run_times": ["r²SCAN and HSE06 on the channel's crystal in our DFT code (8 atoms): 15 s on 16 vCPUs (AMD EPYC).", "melt, quench and vibrations of the glass with PET-MAD, 6 runs (114 atoms): 2,538 to 2,713 s each on 4 vCPUs (AMD EPYC).", "r²SCAN relaxation of the glass in our DFT code, 6 runs (114 atoms): 170 to 969 s each on 16 vCPUs (AMD EPYC, Intel Xeon).", "levels of the glass in our DFT code, once with HSE06 and twice with dielectric-dependent PBE0, 6 runs (114 atoms): 505 to 909 s each on 16 vCPUs (AMD EPYC, Intel Xeon).", "melt and quench of the insulator on the channel with PET-MAD, 10 runs (214 atoms): 488 to 1,560 s each on 16 vCPUs (AMD EPYC, Intel Xeon).", "r²SCAN relaxation of the stack in our DFT code, 10 runs (214 atoms): 179 to 693 s each on 16 vCPUs (AMD EPYC, Intel Xeon)."]}